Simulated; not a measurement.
{"formula": "K2MgO2", "space_group": "Ibam", "property": "spin–orbit splittings at the band edges", "method": {"name": "r²SCAN with spin–orbit coupling", "program": "dft", "known_error": "In our tests on 11 semiconductors with no atom heavier than tellurium, r²SCAN's split-off energies were typically 5% under the measured ones (in Carrier and Wei, arXiv:cond-mat/0403409), while its gaps are usually too narrow, and its spin splittings have had only one test against measurement (Sakano et al., arXiv:1205.3005)."}, "notes": ["The bands, and so the gap, were made self-consistent with spin–orbit coupling, with no atom moved.", "The crystal has an inversion, which with time reversal keeps every level twofold, so no band's spins are split.", "Coordinates of k are in the reciprocal axes of the conventional cell.", "The remaining notes are on the crystal's structure and ground state.", "The gap in r²SCAN is typically 20 to 30% too narrow, by our tests."], "values": {"r²SCAN_gap_without_the_coupling_eV": 3.4, "r²SCAN_gap_with_the_coupling_eV": 3.4, "valence_top_at": "zone-boundary point k = (0, 1, 0)", "conduction_bottom_at": "Γ", "valence_spin_splitting_meV": 0, "valence_spin_splitting_coefficient_α_eV_Å": 0, "conduction_spin_splitting_meV": 0, "conduction_spin_splitting_coefficient_α_eV_Å": 0}, "structure": {"cell": {"a": 5.972, "b": 10.416, "c": 5.413}, "sites": [["K", "8j", 0.1266, 0.3454, 0], ["Mg", "4a", 0, 0, 0.25], ["O", "8j", 0.1807, 0.0946, 0]], "relaxed_in": "r²SCAN", "starting_structure": "a calculated one from the Materials Project"}, "ground_state": {"method": "r²SCAN", "program": "dft", "energy_above_hull_meV_per_atom": 11, "magnetic_order": "none"}, "notes_on_the_results": {"notes": ["Without the coupling, neither edge is a threefold level that lies clear of the other bands, so no split-off energy is given.", "The remaining notes are on the crystal's structure and ground state.", "The crystal's relaxation began in space group Pbcn with 20 atoms in the primitive cell, and ended within 0.03 Å of the higher symmetry of space group Ibam."]}, "run_times": {"this_property": ["r²SCAN+SOC single point with band energies (10 atoms, 72 k-points, with a search for the band edges over many further k-points): 10 s on 16 vCPUs (Intel Xeon)."]}}